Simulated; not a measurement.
{"series": "Permittivity and gap: Ruddlesden–Popper A₂TiO₄, as a (001) film at +2% biaxial strain", "what_changes": "A", "about": "These values are gathered from the members' own records, and the series may have further members that aren't given here. A pair of members is compared in the methods that have both. The methods disagree on it if two put it in opposite orders, each by more than any stated margin, and it's otherwise too close to tell if one is within that margin. Signs are counted likewise. A percentage is null where the mean size is within the margin. Agreement between methods doesn't show that they're right.", "quantities": [{"quantity": "1000 over the static permittivity normal to the film", "methods_and_checks": ["DFT in VASP at 0 K, in small ordered cells, from structures that the learned potential PET-MAD proposed. Each functional has its own relaxations. A ferroelectric cell's permittivity is that of one frozen domain. So a dopant or strain that makes it more polar can lower it here, and yet raise it at room temperature, by bringing the Curie point nearer. No such permittivity has a check against measurements. Of the checks against measurements that bear on such cells, r²SCAN+rVV10 passed 2 and missed 3, as the members' records say."], "agreement": {"margin": 0.6, "all methods": {"on_each_pair's_order": {"agree": 3, "disagree": 0}}}}, {"quantity": "1000 over the mean static permittivity"}, {"quantity": "the permittivity between fields of ±1 MV/cm normal to the film", "methods_and_checks": ["DFT in VASP at 0 K, in small ordered cells, from structures that the learned potential PET-MAD proposed. Each functional has its own relaxations. Of the checks against measurements that bear on such cells, r²SCAN+rVV10 passed none and missed 1, as the members' records say."], "agreement": {"margin": 0.5, "all methods": {"on_each_pair's_order": {"agree": 1, "disagree": 0, "too_close_to_tell": 2}}}}, {"quantity": "the gap, in eV", "methods_and_checks": ["DFT in VASP at 0 K, in small ordered cells, from structures that the learned potential PET-MAD proposed. Each functional has its own relaxations, but for the hybrids and any G₀W₀, which are on the r²SCAN+rVV10 structures. Of the checks against measurements that bear on such cells, HSE06 passed 1 and missed none, as the members' records say."], "agreement": {"margin": 0.02, "all methods": {"on_each_pair's_order": {"agree": 2, "disagree": 0, "too_close_to_tell": 1}}}}]}